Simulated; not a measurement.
{"material": "amorphous Si₈₁H₁₉ at 2.269 g/cm³", "family": "covalent amorphous films", "design": {"base": "Si", "second": "H", "second_percent": 19, "third": null, "third_percent": 0, "fourth": null, "fourth_percent": 0, "packing": 101}, "nominal_atomic_percent": {"H": 19.0, "Si": 81.0}, "method": "One cell of this glass, which learned potentials quenched from the melt and DFT then relaxed. One cell's values scatter about the glass's. Springs hindered gas molecules from forming while it was hot, and where there is Si they also hinder any O from bonding to C or H. The density is an input. So fast a quench leaves far more dangling bonds than a real film has, and the composition may really crystallise or unmix. VASP then calculated the cells in r²SCAN+rVV10 at one k-point, without spin. A cell counts as relaxed if no force is over 0.15 eV/Å. A learned potential proposes how the ions follow a strain or a field, and directions in which it slides are pinned. That can leave one cell's modulus a fifth too high. The moduli are Voigt's averages, an upper bound. Neighbours are counted within 0.4 Å of the sum of their covalent radii but not across four-membered rings, and their means are over the atoms other than hydrogen. The mean bond length averages each kind of bond's median, and leaves out bonds to hydrogen. The formation energy is from the elements' crystals and molecules, whose runs had their own cutoff and k-meshes, with no correction. The electrons' responses are plain r²SCAN's. The spectrum is of independent electrons on a finer mesh, with the empty bands raised by HSE06's shift. The index is at 633 nm, from ε∞ in a finite field, with that spectrum's dispersion. A defect's absorption can pull a cell's index below √ε∞.", "check_against_measurements": {"summary": "Against measurements on deposited films, at their measured densities, this method's mean error, and its root-mean-square error in a change, were: Young's modulus 15% high and 31% (9 cases, and 4 with no value); index 31% high and 76% (10 cases, and 7 with no value); dielectric constant κ 4% low and 23% (13 cases, and 1 with no value). Over amorphous materials of all sorts, they were 1% high and 2% for 50 bond lengths, and 1% high and 13% for 53 coordination numbers. The index did no better than predicting no change. No formation energy or thermal conductivity was compared.", "properties": {"Young's modulus": {"bar": "missed, with an error in a change of 31%, against a bar of 22% and 143% for predicting no change", "least_change_taken_as_resolved": "37%"}, "dielectric constant κ": {"bar": "missed, with an error in a change of 23%, against a bar of 15% and 40% for predicting no change", "least_change_taken_as_resolved": "27%"}, "mean bond length": {"bar": "missed, with an error in a change of 2.7% among films, against a bar of 2% and 22% for predicting no change", "least_change_taken_as_resolved": "4%"}, "mean coordination number": {"bar": "missed, with an error in a change of 13% (15% among films), against a bar of 10% and 69% for predicting no change", "least_change_taken_as_resolved": "17%"}}, "failed": {"refractive index": "an error in a change of 76%, against a bar of 3.5% and 18% for predicting no change"}}, "atoms_in_the_cell": {"H": 22, "Si": 94}, "density_g_per_cm3": 2.269, "youngs_modulus_gpa": 100.333, "mean_coordination": 4.0, "mean_bond_length_angstrom": 2.331, "formation_energy_ev_per_atom": 0.25, "pressure_gpa": 3.274, "bulk_modulus_gpa": 70.194, "shear_modulus_gpa": 39.759, "hse06_gap_between_levels_at_gamma_ev": 0.494, "failures": ["It gave no response to a field. Its ε∞ was very uneven or far too large, as a level in the gap can make it, and is left out."], "structure_from_the_learned_potential": {"cubic_cell_side_angstrom": 12.49, "positions_angstrom": {"H": [[10.277, 9.621, 6.154], [10.022, 9.21, 0.99], [6.238, 7.436, 0.285], [9.79, 7.332, 0.056], [10.525, 7.076, 6.045], [10.071, 7.496, 3.063], [8.523, 6.037, 3.158], [7.811, 9.682, 1.712], [8.404, 10.116, 12.221], [11.121, 5.085, 5.296], [9.251, 4.244, 4.347], [8.906, 8.268, 5.381], [9.842, 10.178, 3.588], [7.989, 8.098, 11.164], [7.355, 9.911, 3.956], [6.833, 6.948, 4.074], [6.71, 8.52, 6.238], [9.284, 1.806, 2.819], [6.532, 9.518, 0.119], [7.301, 9.815, 9.043], [9.845, 3.575, 1.641], [7.454, 3.174, 1.907]], "Si": [[6.166, 6.568, 9.19], [4.442, 2.787, 0.564], [8.456, 0.236, 7.494], [2.342, 10.736, 1.517], [1.662, 9.761, 10.555], [11.948, 6.674, 6.268], [2.916, 7.792, 10.184], [7.517, 5.751, 6.398], [4.618, 11.777, 11.561], [6.766, 0.749, 9.083], [4.525, 2.61, 7.339], [3.555, 8.845, 1.053], [4.764, 4.88, 12.132], [8.974, 11.283, 11.509], [1.256, 4.251, 10.796], [2.92, 1.18, 8.38], [0.892, 4.024, 3.427], [0.201, 8.45, 7.668], [7.625, 0.717, 11.216], [10.946, 2.051, 9.568], [11.446, 9.094, 0.608], [8.864, 6.935, 11.463], [7.877, 11.319, 5.759], [11.364, 0.289, 4.582], [4.164, 8.07, 6.679], [3.491, 1.671, 4.228], [8.597, 9.272, 8.516], [1.044, 5.653, 8.94], [11.231, 6.565, 2.921], [0.515, 7.205, 4.3], [4.23, 9.632, 4.97], [10.84, 2.409, 5.197], [5.268, 6.092, 7.047], [6.772, 10.229, 2.623], [8.026, 5.119, 4.197], [6.675, 0.108, 2.41], [2.1, 6.955, 1.089], [4.561, 10.052, 8.163], [0.162, 2.585, 6.768], [5.1, 8.52, 9.915], [5.533, 11.19, 6.133], [1.084, 0.803, 11.487], [11.145, 4.42, 3.936], [0.5, 3.288, 1.26], [12.244, 6.915, 0.86], [8.092, 3.735, 7.398], [1.851, 12.007, 7.055], [0.888, 2.144, 9.541], [7.857, 5.05, 12.201], [12.079, 12.216, 6.72], [0.192, 10.269, 2.201], [9.607, 1.944, 11.486], [8.668, 1.996, 5.983], [2.379, 11.497, 11.866], [2.767, 5.909, 11.627], [5.832, 0.868, 0.301], [2.532, 12.313, 3.235], [4.126, 5.244, 3.971], [11.889, 9.305, 10.818], [5.671, 6.763, 3.171], [9.969, 6.125, 9.607], [11.943, 4.835, 12.29], [3.754, 4.464, 6.161], [10.559, 0.03, 8.443], [0.516, 9.494, 4.362], [1.918, 3.074, 5.305], [10.12, 4.034, 8.59], [6.214, 6.12, 0.986], [6.345, 2.997, 8.765], [4.468, 3.264, 2.828], [2.312, 7.378, 7.919], [5.202, 9.554, 11.97], [8.944, 0.452, 2.293], [11.715, 9.991, 6.211], [9.49, 11.551, 4.052], [12.061, 4.695, 7.466], [2.256, 2.593, 12.354], [9.801, 3.904, 0.183], [11.955, 7.325, 9.58], [10.191, 0.208, 0.396], [6.312, 4.622, 10.46], [2.306, 10.867, 5.017], [4.896, 8.897, 2.892], [5.097, 0.99, 5.755], [10.232, 10.549, 9.682], [2.109, 5.978, 3.202], [12.242, 1.111, 0.854], [8.081, 9.118, 6.264], [6.753, 3.402, 3.214], [0.285, 0.015, 2.782], [8.295, 6.985, 8.298], [2.102, 10.068, 8.306], [4.651, 12.232, 9.29], [6.945, 1.454, 4.431]]}}, "structure_relaxed_by_dft": {"cubic_cell_side_angstrom": 12.49, "positions_angstrom": {"H": [[10.291, 9.641, 6.168], [9.982, 9.208, 1.056], [6.197, 7.427, 0.269], [9.816, 7.33, 0.048], [10.484, 7.114, 5.944], [10.078, 7.514, 3.072], [8.546, 6.012, 3.139], [7.842, 9.658, 1.734], [8.387, 10.114, 12.211], [11.108, 5.092, 5.28], [9.177, 4.19, 4.386], [8.934, 8.225, 5.357], [9.901, 10.189, 3.545], [7.998, 8.107, 11.145], [7.377, 9.929, 4.003], [6.864, 6.951, 4.055], [6.726, 8.527, 6.216], [9.265, 1.831, 2.794], [6.54, 9.51, 0.148], [7.299, 9.87, 9.012], [9.867, 3.62, 1.674], [7.455, 3.182, 1.896]], "Si": [[6.104, 6.515, 9.209], [4.403, 2.73, 0.546], [8.495, 0.253, 7.478], [2.339, 10.745, 1.537], [1.658, 9.726, 10.638], [11.893, 6.704, 6.24], [2.914, 7.779, 10.219], [7.479, 5.747, 6.393], [4.634, 11.754, 11.558], [6.802, 0.732, 9.06], [4.579, 2.585, 7.325], [3.552, 8.861, 1.067], [4.733, 4.85, 12.158], [8.973, 11.286, 11.517], [1.223, 4.284, 10.768], [2.98, 1.165, 8.401], [0.91, 4.016, 3.393], [0.142, 8.443, 7.682], [7.629, 0.728, 11.211], [10.939, 2.091, 9.612], [11.407, 9.122, 0.648], [8.862, 6.938, 11.469], [7.943, 11.31, 5.729], [11.397, 0.313, 4.603], [4.177, 8.068, 6.698], [3.508, 1.656, 4.262], [8.574, 9.262, 8.498], [0.94, 5.735, 8.967], [11.223, 6.567, 2.908], [0.529, 7.208, 4.297], [4.251, 9.608, 4.983], [10.844, 2.444, 5.172], [5.234, 6.071, 7.038], [6.8, 10.209, 2.646], [8.007, 5.118, 4.189], [6.669, 0.086, 2.402], [2.101, 6.978, 1.1], [4.588, 9.992, 8.175], [0.162, 2.622, 6.783], [5.101, 8.5, 9.936], [5.597, 11.162, 6.147], [1.041, 0.755, 11.38], [11.172, 4.426, 3.922], [0.513, 3.276, 1.217], [12.248, 6.949, 0.861], [8.081, 3.741, 7.393], [1.869, 11.968, 7.098], [0.862, 2.178, 9.414], [7.851, 5.056, 12.222], [12.102, 12.224, 6.748], [0.179, 10.294, 2.218], [9.59, 1.973, 11.51], [8.673, 2.012, 5.964], [2.382, 11.513, 11.887], [2.743, 5.879, 11.645], [5.84, 0.858, 0.293], [2.549, 12.307, 3.266], [4.151, 5.223, 3.941], [11.853, 9.346, 10.863], [5.689, 6.753, 3.162], [9.93, 6.13, 9.593], [11.954, 4.865, 12.285], [3.769, 4.421, 6.124], [10.582, 0.058, 8.475], [0.521, 9.496, 4.365], [1.911, 3.086, 5.3], [10.112, 4.043, 8.591], [6.192, 6.113, 0.977], [6.371, 2.983, 8.785], [4.453, 3.225, 2.812], [2.296, 7.417, 7.937], [5.209, 9.532, 11.992], [8.938, 0.464, 2.272], [11.728, 10.01, 6.225], [9.542, 11.563, 4.006], [12.036, 4.751, 7.44], [2.224, 2.524, 12.274], [9.812, 3.934, 0.21], [11.865, 7.391, 9.602], [10.196, 0.223, 0.391], [6.296, 4.586, 10.495], [2.327, 10.852, 5.045], [4.906, 8.89, 2.902], [5.13, 0.952, 5.775], [10.216, 10.559, 9.67], [2.126, 5.982, 3.203], [12.272, 1.078, 0.82], [8.115, 9.112, 6.222], [6.731, 3.397, 3.193], [0.303, 0.044, 2.793], [8.225, 6.977, 8.311], [2.162, 10.047, 8.408], [4.682, 12.201, 9.279], [6.945, 1.455, 4.416]]}}, "run_times": ["melt and quenches on learned NEPs in LAMMPS, and an anneal on PET-MAD-S 1.6, 6 runs (115 to 116 atoms): 4,741 to 6,212 s each on 4 vCPUs (AMD EPYC).", "r²SCAN+rVV10 relaxation in VASP, 6 runs (115 to 116 atoms): 275 to 508 s each on 16 vCPUs (AMD EPYC).", "r²SCAN response to a field in VASP, 4 runs (115 to 116 atoms): 710 to 1,316 s each on 16 vCPUs (AMD EPYC).", "r²SCAN+rVV10 force constants in VASP, 4 runs (115 to 116 atoms): 337 to 911 s each on 16 vCPUs (AMD EPYC).", "r²SCAN+rVV10 elastic constants in VASP, 6 runs (115 to 116 atoms): 422 to 846 s each on 16 vCPUs (AMD EPYC, Intel Xeon).", "HSE06 levels in VASP, 4 runs (115 to 116 atoms): 61 to 118 s each on 16 vCPUs (AMD EPYC).", "r²SCAN optical spectrum in VASP, 4 runs (115 to 116 atoms): 270 to 364 s each on 16 vCPUs (AMD EPYC)."]}